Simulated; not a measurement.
{"formula": "Ba3SiS5", "space_group": "Pnma", "property": "dielectric response", "method": {"name": "r²SCAN perturbation theory for the field, and r²SCAN+rVV10 finite displacements for the vibrations, at 0 K", "program": "dft", "known_error": "In our tests against measurements, in r²SCAN, electronic permittivities of main-group and closed-shell compounds were typically 4% too high (65 crystals), and static ones under 20 were 4% off (85, mostly measured at room temperature)."}, "notes": ["The indices and the reflectance, at normal incidence, hold well below the gap and above the vibrations, and the polarisability is by Clausius and Mossotti's relation. A single permittivity is a mean over directions, and the single index and the reflectance follow from the mean electronic permittivity. The principal indices are listed lowest first, and the birefringence is their spread.", "Tensors have x along a and y in the plane of a and b, and a Born tensor is that of the atom at its site's listed position, with a row for each direction of the field. An element's sites are numbered in the structure's order.", "The listed frequencies are harmonic, at Γ and transverse, with each degenerate set given once. Stability away from Γ wasn't calculated.", "The remaining notes are on the crystal's structure and ground state.", "The gap in r²SCAN+rVV10 is typically 20 to 30% too narrow, by our tests."], "structure": {"cell": {"a": 11.941, "b": 9.478, "c": 8.545}, "sites": [["Ba", "4c", 0.0225, 0.25, 0.1128], ["Ba", "8d", 0.1815, 0.0193, 0.5763], ["Si", "4c", 0.4024, 0.25, 0.8062], ["S", "4c", 0.2266, 0.25, 0.8497], ["S", "4c", 0.2664, 0.25, 0.3178], ["S", "4c", 0.4946, 0.25, 0.0161], ["S", "8d", 0.0554, 0.5644, 0.1851]], "relaxed_in": "r²SCAN+rVV10", "starting_structure": "a measured one from the Crystallography Open Database"}, "values": {"static_permittivity": 12.4, "electronic_permittivity": 4.79, "ionic_permittivity": 7.56, "refractive_index": 2.19, "principal_refractive_indices": [2.175, 2.19, 2.201], "birefringence": 0.026, "reflectance_below_the_gap": 0.139, "electronic_polarisability_Å3_per_formula_unit": 32.2, "static_permittivity_tensor": [[12.0, 0, 0], [0, 12.5, 0], [0, 0, 12.6]], "electronic_permittivity_tensor": [[4.8, 0, 0], [0, 4.84, 0], [0, 0, 4.73]], "born_charges_e": [{"site": "Ba1", "mean": 2.84, "tensor": [[2.88, 0, -0.03], [0, 2.7, 0], [0.17, 0, 2.93]]}, {"site": "Ba2", "mean": 2.61, "tensor": [[2.43, 0.15, 0.27], [0.08, 2.9, 0], [0.19, 0.02, 2.48]]}, {"site": "Si", "mean": 2.73, "tensor": [[2.72, 0, 0.12], [0, 2.96, 0], [0.13, 0, 2.52]]}, {"site": "S1", "mean": -2.05, "tensor": [[-2.58, 0, 0.13], [0, -1.76, 0], [0.13, 0, -1.8]]}, {"site": "S2", "mean": -2.59, "tensor": [[-2.61, 0, 0.04], [0, -2.63, 0], [0.23, 0, -2.54]]}, {"site": "S3", "mean": -1.98, "tensor": [[-1.82, 0, -0.35], [0, -1.81, 0], [-0.39, 0, -2.3]]}, {"site": "S4", "mean": -2.08, "tensor": [[-1.73, -0.22, -0.08], [-0.24, -2.63, -0.48], [-0.07, -0.44, -1.89]]}], "infrared_active_frequencies_cm-1": [62, 66, 68, 73, 77, 78, 79, 86, 97, 97, 111, 119, 123, 125, 128, 133, 137, 140, 148, 156, 156, 160, 167, 186, 190, 198, 210, 218, 254, 256, 258, 260, 265, 418, 421, 517, 525, 548, 548, 549], "permittivity_that_each_adds": [0.01, 0.0, 0.0, 0.47, 0.03, 0.25, 0.12, 0.01, 0.08, 0.01, 1.12, 0.38, 0.46, 0.9, 0.0, 0.0, 0.58, 1.18, 0.1, 0.19, 0.42, 0.0, 0.44, 0.02, 0.25, 0.0, 0.0, 0.01, 0.06, 0.0, 0.02, 0.03, 0.0, 0.01, 0.0, 0.12, 0.01, 0.1, 0.01, 0.15], "other_optical_frequencies_cm-1": [47, 50, 54, 55, 59, 60, 66, 68, 68, 70, 72, 72, 74, 78, 80, 81, 84, 84, 93, 98, 99, 110, 112, 114, 118, 119, 127, 129, 134, 134, 135, 139, 144, 144, 145, 151, 154, 159, 166, 169, 173, 177, 182, 196, 202, 209, 210, 211, 214, 250, 254, 257, 263, 264, 266, 272, 421, 423, 518, 538, 540, 542, 550, 563, 564], "highest_polar_longitudinal_frequency_cm-1": 577}, "ground_state": {"method": "r²SCAN+rVV10", "program": "dft", "energy_above_hull_meV_per_atom": 0, "magnetic_order": "none"}, "notes_on_the_results": {"notes": ["Of the 7.56 that the ions add to the mean permittivity, 1.18 comes from the vibration at 140 cm⁻¹ (kinetic energy 76% S and 22% Ba), 1.12 from that at 111 cm⁻¹ (50% S and 40% Ba) and 0.90 from that at 125 cm⁻¹ (67% S and 24% Ba). The lowest vibration that adds 0.1 or more is at 73 cm⁻¹ (82% Ba and 14% S), and adds 0.47. The polar vibrations' mean frequency, weighted by what each adds and taken over inverse squares, is 121 cm⁻¹.", "The lowest optical vibration's kinetic energy is 92% Ba, and the highest one's 64% Si and 36% S.", "The structure's symmetry forbids piezoelectricity."]}, "run_times": {"this_property": ["r²SCAN+rVV10 finite-difference Γ-point phonons with their ground state (36 atoms, 12 k-points): 5.0 min on 16 vCPUs (AMD EPYC).", "r²SCAN DFPT permittivity and Born charges with their ground state (36 atoms, 12 k-points, further k-points of its own for the field's response): 47 s on 16 vCPUs (AMD EPYC).", "Together these used 93 vCPU-minutes."]}}